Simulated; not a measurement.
{"formula": "VSnSb", "space_group": "Fddd", "property": "Bader charges", "method": {"name": "r²SCAN, with Bader's analysis of the density", "program": "our DFT code", "known_error": "In our tests on over 100 crystals, our DFT code's and VASP's mean charges of an element differed by 0.01 e in the median, and by about 0.3 e at most, in perchlorates, where our DFT code's match a calculation with all the electrons."}, "notes": ["A Bader charge is not an oxidation state: in a salt it's usually smaller, and in an alloy it also counts how the atoms share the space.", "Our own script averages the atoms' charges, and gives any maximum of the density on a bond between two like atoms of a non-metal or metalloid to those atoms.", "Electrons between the atoms, as in an electride, count as an atom's unless the density has a maximum there.", "The values leave out spin–orbit coupling.", "The remaining notes are on the crystal's structure and ground state.", "r²SCAN puts grey tin, the reference for Sn, about 0.1 eV per atom too far below white tin, the metal (against the real difference in Mehl et al., arXiv:2010.07168). So a metal's formation energy can be about 0.1 eV too high for each Sn atom, as our fit to measured intermetallics also finds, with a wide scatter. That changes its energy above the hull only where elemental Sn is a competing phase.", "r²SCAN can give a metal moments that are too large, or that the real one lacks, and can choose the wrong order."], "values": {"mean_charges_e": {"V": 0.72, "Sn": -0.24, "Sb": -0.48}, "mean_basin_volumes_Å3": {"V": 12.3, "Sn": 23.4, "Sb": 25.2}}, "structure": {"origin_choice": 2, "cell": {"a": 5.372, "b": 9.464, "c": 19.139}, "sites": [["V", "16g", 0.125, 0.125, 0.2513], ["Sn", "16f", 0.125, 0.2912, 0.125], ["Sb", "16g", 0.125, 0.125, 0.5478]], "relaxed_in": "r²SCAN", "starting_structure": "a calculated one from the Open Quantum Materials Database"}, "ground_state": {"method": "r²SCAN", "program": "our DFT code", "energy_above_hull_meV_per_atom": 91, "magnetic_order": "antiferromagnetic"}, "run_times": {"this_property": ["Our DFT code, r²SCAN single point with Bader charges (12 atoms, 384 k-points, spin-polarised): 1.8 min on 16 vCPUs (AMD EPYC)."]}}